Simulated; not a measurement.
{"formula": "SrPd2Sn2", "space_group": "I4/mmm", "property": "orbital make-up of the electronic states", "method": {"name": "r²SCAN, with Löwdin's projections of the states", "program": "our DFT code", "known_error": "In our tests on 61 crystals, our DFT code and VASP agreed within 0.05 eV on a centre and 1 point on a share nine times in ten, but another choice of orbitals often changes a share by 10 to 60% of itself, and typically moves a centre by 0.1 eV, or by 0.3 for an early metal's d and 0.7 for a metal's p."}, "notes": ["Our DFT code projects the states on free atoms' orbitals, made orthogonal by Löwdin's method, and our own script averages over energy, so counts and shares are approximate.", "A shell's centre is the mean energy of the middle 80% of its filled states, over all its element's atoms, and its marks are the means around their 10% and 90% points. Its count includes its share of the bonds, so a formally empty shell has one too.", "Energies are from the Fermi level, and states are counted down to −12 eV, or −17 for Sn 5s and Sn 5p. A shell may have gaps between its marks, so its centre is a mean and needn't be a level. Weight in a distant band can pull a mark far out, and the centre too.", "Densities of states are of both spins, and are converged to about 5%, except beside narrow peaks and in dips. Those at the Fermi level are averaged over about 0.1 eV, so beside a steep edge they take in its tail.", "The rest of the states lies in shells that aren't named, such as most elements' outer s, or in no orbital, as between the atoms. Most metals' empty p shells aren't projected on, so their neighbours' counts and shares take in part of that weight.", "The empty d shell of Sr is projected on for the shares, and not for the counts.", "The d shell of Sr is wide enough to take in part of the neighbours' states, so its weight at the Fermi level can be too high.", "These states are calculated without spin–orbit coupling, which would split Sn 5p."], "caution": "The crystal's structure or ground state is in some doubt; see the notes after the results.", "structure": {"cell": {"a": 4.697, "c": 10.821}, "sites": [["Sr", "2a", 0, 0, 0], ["Pd", "4d", 0, 0.5, 0.25], ["Sn", "4e", 0, 0, 0.3642]], "relaxed_in": "r²SCAN", "starting_structure": "a calculated one from the Alexandria database"}, "values": {"filled_shells": {"Pd 4d": {"electrons_per_atom": 9.4, "centre_eV": -3.17, "lower_mark_eV": -4.3, "upper_mark_eV": -1.9}, "Sn 5s": {"electrons_per_atom": 1.5, "centre_eV": -7.58, "lower_mark_eV": -9.1, "upper_mark_eV": -2.1}, "Sn 5p": {"electrons_per_atom": 3.0, "centre_eV": -2.75, "lower_mark_eV": -5.2, "upper_mark_eV": -0.4}}, "states_at_the_fermi_level_per_eV_per_atom": 0.52, "mean_states_per_eV_per_atom_in_ranges_from_the_fermi_level": {"−1.5 to 0 eV": 0.55, "−0.3 to 0 eV": 0.53, "0 to 0.3 eV": 0.5, "0 to 1.5 eV": 0.38}, "shares_at_the_fermi_level_percent": {"Sn 5p": 44, "Pd 4d": 23, "Sr 4d": 20, "Sn 5s": 4, "the rest": 8}, "states_at_the_fermi_level_per_eV_per_atom_of_its_element": {"Sr 4d": 0.53, "Pd 4d": 0.3, "Sn 5s": 0.057, "Sn 5p": 0.57}}, "ground_state": {"method": "r²SCAN", "program": "our DFT code", "energy_above_hull_meV_per_atom": 26, "magnetic_order": "none"}, "notes_on_the_results": {"notes": ["Within 1.5 eV of the Fermi level the density of states, per eV and atom and averaged over about 0.1 eV, is highest (0.89) at −1.15 eV. It stays above half of that from −1.28 to +0.38 eV. Within 1.5 eV of the Fermi level it is lowest (0.14) at the lower end of that range.", "The remaining notes are on the crystal's structure and ground state.", "The crystal lies 26 meV per atom above another structure of this formula, one from OQMD in space group P2_1/m."]}, "run_times": {"this_property": ["Our DFT code, r²SCAN single point with density of states, 2 runs (5 atoms, 8×8×8 k-mesh, 15×15×15 k-mesh for the density of states): 54 to 55 s each on 4 vCPUs (Intel Xeon).", "Of these, the runs added for the analysis of the shells (methods run: r²SCAN) used 3.7 vCPU-minutes.", "Of these, the runs added for the analysis of the Fermi level (methods run: r²SCAN) used 3.6 vCPU-minutes.", "A calculation may also rest on runs that weren't added for it."]}}